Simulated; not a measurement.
{"formula": "CoScTe", "space_group": "F-43m", "property": "phonon spectrum", "method": {"name": "harmonic phonons by finite displacements in r²SCAN", "program": "The DFT code for the forces and phonopy 4.13 for the interpolation, with our own scripts for the force constants and sums", "known_error": "In our tests of r²SCAN on insulators without moments, the highest optical frequency at Γ, without any longitudinal shift, was typically 1.3% from the measured one (91 crystals) and the entropy at 298 K 1.2% (62), with nine in ten within about 6 and 4%, but one soft polar mode was 30% too low."}, "notes": ["The force constants are from frozen waves at 8 distinct wavevectors, on a superlattice that is at least 17 Å across.", "The LO–TO splitting is from Born charges and ε∞ found by perturbation theory with r²SCAN.", "The optical frequencies at Γ are without the shift of the longitudinal modes.", "The sums over the modes are given whether or not the crystal survives to each temperature, and leave out anharmonicity and thermal expansion.", "An instability between the calculated wavevectors could be missed, as could a weak one to a uniform strain.", "The Debye temperature is that of a Debye spectrum with the same mean frequency, and can lie far from the usual one, which rests on the sound waves.", "The dispersion's lines are in the reciprocal axes of the conventional cell, and run from Γ up to the wave that doubles the primitive cell. A point with * is interpolated, which is least sure for the lowest branches, and can make a real mode imaginary. At ζ = 0 the longitudinal modes have their shift for that direction.", "The values leave out spin–orbit coupling.", "The remaining notes are on the crystal's structure and ground state.", "r²SCAN puts the magnetic metals Cr, Fe and Co too low in energy beside many of their compounds, so this crystal's energy above the hull may be too high."], "caution": "The crystal's structure or ground state is in some doubt; see the notes after the results.", "structure": {"cell": {"a": 6.019}, "sites": [["Co", "4a", 0, 0, 0], ["Sc", "4c", 0.25, 0.25, 0.25], ["Te", "4d", 0.75, 0.75, 0.75]], "relaxed_in": "r²SCAN", "starting_structure": "a calculated one from the Materials Project"}, "values": {"has_imaginary_modes": false, "highest_frequency_cm-1": 285, "optical_frequencies_at_gamma_cm-1": [198, 198, 198, 252, 252, 252], "highest_longitudinal_frequency_at_gamma_cm-1": 284, "frequencies_at_zone_boundary_cm-1": {"X": [114, 117, 117, 180, 180, 227, 254, 254, 272], "L": [125, 125, 169, 182, 182, 214, 234, 234, 268]}, "dispersion_cm-1": {"(ζ, 0, 0)": {"ζ = 0": [0, 0, 0, 198, 198, 215, 252, 252, 284], "ζ = 1/4*": [41, 41, 79, 197, 197, 207, 253, 253, 282], "ζ = 1/2": [77, 77, 139, 190, 193, 193, 254, 254, 278], "ζ = 3/4*": [105, 105, 130, 186, 186, 211, 254, 254, 274], "ζ = 1": [114, 117, 117, 180, 180, 227, 254, 254, 272]}, "(ζ, ζ, 0)": {"ζ = 0": [0, 0, 0, 198, 198, 215, 252, 252, 284], "ζ = 1/4*": [57, 69, 101, 195, 196, 209, 243, 254, 283], "ζ = 1/2": [102, 125, 155, 180, 190, 205, 234, 253, 273], "ζ = 3/4*": [114, 130, 138, 176, 187, 219, 244, 250, 272], "ζ = 1": [114, 117, 117, 180, 180, 227, 254, 254, 272]}, "(ζ, ζ, ζ)": {"ζ = 0": [0, 0, 0, 198, 198, 215, 252, 252, 284], "ζ = 1/8*": [40, 40, 64, 197, 197, 214, 250, 250, 285], "ζ = 1/4": [79, 79, 118, 193, 193, 211, 244, 244, 284], "ζ = 3/8*": [110, 110, 156, 187, 187, 210, 238, 238, 276], "ζ = 1/2": [125, 125, 169, 182, 182, 214, 234, 234, 268]}}, "density_of_states": {"bin_width_cm-1": 20, "percent_of_modes": [0, 0, 1, 2, 3, 10, 11, 7, 4, 20, 10, 6, 16, 10, 2]}, "mean_frequency_cm-1": 189, "mean_frequency_by_element_cm-1": {"Co": 191, "Sc": 230, "Te": 147}, "debye_temperature_of_the_mean_frequency_K": 363, "widest_gap_cm-1": 13, "branch_groups": [{"branches": 6, "range_cm-1": [0, 227], "kinetic_energy_percent": {"Te": 45, "Co": 43, "Sc": 12}}, {"branches": 2, "range_cm-1": [233, 255], "kinetic_energy_percent": {"Sc": 79, "Co": 11, "Te": 10}}, {"branches": 1, "range_cm-1": [268, 285], "kinetic_energy_percent": {"Sc": 71, "Co": 18, "Te": 11}}], "zero_point_energy_meV_per_atom": 35.2, "vibrational_free_energy_meV_per_atom": {"50 K": 35, "100 K": 32, "200 K": 17, "298 K": -9, "600 K": -130, "1000 K": -351}, "vibrational_entropy_J_per_K_mol_atoms": {"50 K": 1.8, "100 K": 8.2, "200 K": 20.7, "298 K": 29.6, "600 K": 46.3, "1000 K": 58.9}, "isochoric_heat_capacity_J_per_K_mol_atoms": {"50 K": 4.8, "100 K": 14.0, "200 K": 21.2, "298 K": 23.1, "600 K": 24.5, "1000 K": 24.8}, "isochoric_specific_heat_at_298_K_J_per_g_K": 0.3, "mean_on_site_force_constant_N_per_m": {"Co": 133, "Sc": 147, "Te": 182}, "rms_displacement_along_one_axis_at_298_K_Å": {"Co": 0.07, "Sc": 0.07, "Te": 0.063}, "rms_displacement_along_one_axis_at_0_K_Å": {"Co": 0.04, "Sc": 0.043, "Te": 0.032}}, "ground_state": {"method": "r²SCAN", "program": "dft", "energy_above_hull_meV_per_atom": 148, "magnetic_order": "none"}, "notes_on_the_results": {"notes": ["The zone's boundary is listed only where a wave doubles the cell. The softest mode there has 74% of its kinetic energy on Te and 26% on Sc, and moves the atoms mostly along the wavevector.", "The remaining notes are on the crystal's structure and ground state.", "Without spin–orbit coupling, a narrow gap in r²SCAN of a compound of Sb, Te, Hg or Tl can be too wide as well as too narrow."]}, "run_times": {"this_property": ["r²SCAN single point, 8 runs: from 9 s (3 atoms, 8×8×8 k-mesh) to 45 s (6 atoms, 256 k-points) on 4 vCPUs (Intel Xeon), summing to 4.5 min.", "r²SCAN single point, 16 runs (12 atoms, 128 k-points): 19 to 85 s each on 16 vCPUs (Intel Xeon), summing to 9.5 min.", "r²SCAN DFPT permittivity and Born charges with their ground state (3 atoms, 432 k-points, further k-points of its own for the field's response): 6 s on 4 vCPUs (AMD EPYC).", "phonopy, phonon spectrum and thermal properties from given force constants (3 atoms): 2 s on 4 vCPUs (Intel Xeon).", "phonopy, phonon density of states from given force constants (3 atoms): 2 s on 4 vCPUs (Intel Xeon).", "phonopy, phonon dispersion from given force constants (3 atoms): 2 s on 4 vCPUs (Intel Xeon).", "Together these used 2.8 vCPU-hours."]}}